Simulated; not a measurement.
{"formula": "Ca5Pd6Ge6", "space_group": "Im-3m", "property": "optical response and colour of a metal", "method": {"name": "r²SCAN", "program": "dft", "known_error": "In our tests on 21 metals, its reflectance near 633 nm missed the measured one by 4 percentage points in the median, but by 19 to 28 in copper, TiN and AuAl₂, and in an earlier test by 38 in VN."}, "notes": ["The spectrum is that of independent particles, without local fields or spin–orbit coupling. The free electrons' damping isn't calculated, but taken as 0.1 eV. The transitions between bands are smeared by 0.1 eV, and their lifetimes, which would smooth peaks and dips, are left out.", "A reflectance is a flat surface's at normal incidence, and the colour is that of its mirror reflection in daylight. They and ε are means over polarisations. The film is free-standing and has that mean ε, and the sunlight is AM1.5G. The sphere is far smaller than the wavelength, and a value for a range is a mean over photon energy. The dip is the lowest clear local minimum from 390 to 750 nm, and its place is only rough.", "The lowest plasmon is taken as the first energy at which ε₁ rises through zero with an ε₂ under 2, or under 5 if that zero is sharp. The strongest peak of energy loss can lie far higher. Over 8 eV ε₁ often grazes zero, so the plasmon can be many eV wide, and another zero could have counted. Its energy hasn't been tested against measurement."], "structure": {"cell": {"a": 8.776}, "sites": [["Ca", "2a", 0, 0, 0], ["Ca", "8c", 0.25, 0.25, 0.25], ["Pd", "12d", 0.25, 0, 0.5], ["Ge", "12e", 0.3482, 0, 0]], "relaxed_in": "r²SCAN", "starting_structure": "a measured one from the Crystallography Open Database"}, "values": {"unscreened_plasma_energy_of_free_electrons_eV": 3.9, "lowest_plasmon_eV": 13.98, "interband_onset_eV": null, "reflectance_percent": {"450 nm": 41, "550 nm": 49, "633 nm": 43, "650 nm": 41}, "permittivity_at_633_nm": {"ε1": 8.4, "ε2": 14}, "dip_in_reflectance": {"wavelength_nm": 430, "reflectance_percent": 36}, "interband_ε2": {"0.5 eV": 35, "0.75 eV": 26, "1 eV": 13, "1.25 eV": 9.1, "1.5 eV": 11, "2 eV": 15, "3 eV": 9.5, "5 eV": 5.8}, "colour_CIELAB": {"L*": 75, "a*": -11, "b*": 6, "C*": 12}, "sunlight_absorbed_by_an_opaque_piece_percent": 51, "daylight_through_a_10_nm_film_percent": 26, "absorption_of_a_small_sphere_in_water_um2_per_um3": {"400 to 700 nm": 18, "700 to 1350 nm": 10}, "mean_interband_ε2_from_800_to_2500_nm": 19}, "ground_state": {"method": "r²SCAN", "program": "dft", "energy_above_hull_meV_per_atom": 0, "magnetic_order": "none"}, "notes_on_the_results": {"notes": ["The mean ε₁ first rises through zero at 1.30 eV, but with an ε₂ of 9.6 that is too damped to count as a plasmon. The lowest zero that is sharp, or has little loss, is the plasmon at 13.98 eV.", "Up to 8 eV, the mean ε₂ of the transitions between bands has local peaks of 49 at 0.6 eV and 19 at 2.3 eV. It is already over 1 at 0.3 eV, the lowest energy that is looked at, so no onset is given. A clear window, in which it stays under 1 just above the plasmon, is looked for only where the plasmon lies under 5 eV.", "Between 0.5 and 5 eV, a small sphere of it in water absorbs with its most prominent peak at 2.73 eV, where its cross-section for each volume is 33 μm² per μm³ and ε is −1.4 + 8.3i. By 5 eV that cross-section has risen further, to 70. The sphere's plasmon needs ε₁ near −3.5 and a small ε₂."]}, "run_times": {"this_property": ["r²SCAN single point with independent-particle optics (17 atoms, 6×6×6 k-mesh, 152 empty bands): 21 min on 4 vCPUs (AMD EPYC)."]}}